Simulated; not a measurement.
{"formula": "SrCaB5O9Cl·H2O", "space_group": "P1", "property": "relaxed structure and formation energy", "method": {"name": "r²SCAN", "program": "dft", "known_error": "On oxides and halides in our tests, it missed measured formation enthalpies by 0.07 eV per atom and volumes by 1% on average. Its competing phases and elements may have used one too. Put on one zero, their energies agreed within 0.13 meV per atom in nine of ten, but about one magnetic run in fifty ended in another state."}, "notes": ["The hull is built from a list of measured and predicted phases of these elements, in the same method. Most of those were relaxed by a learned potential and then loosely by DFT, which in a few left the potential's cell as it was.", "A label such as H1 counts that element's sites, in the structure's order.", "The gap in r²SCAN is typically 20 to 30% too narrow, by our tests."], "structure": {"cell": {"a": 6.384, "b": 6.463, "c": 6.602, "alpha": 76.87, "beta": 61.28, "gamma": 60.75}, "sites": [["Sr", "1a", -0.0085, 0.0192, -0.0017], ["Ca", "1a", 0.6705, 0.5347, 0.4598], ["H", "1a", 0.1168, 0.4171, 1.0094], ["H", "1a", 0.8805, 0.5882, -0.0495], ["B", "1a", 0.1889, 0.4231, 0.4506], ["B", "1a", 0.3235, 0.0135, 0.3416], ["B", "1a", 0.5355, 0.9667, 0.89], ["B", "1a", 0.569, 0.0933, 0.4929], ["B", "1a", 0.9751, 0.8628, 0.5511], ["O", "1a", 0.1272, 0.2626, 0.4169], ["O", "1a", 0.2232, 0.853, 0.5085], ["O", "1a", 0.3546, 0.9812, 0.1133], ["O", "1a", 0.4194, 0.3521, 0.4667], ["O", "1a", 0.4331, 0.0264, 0.7319], ["O", "1a", 0.5803, 0.9601, 0.3308], ["O", "1a", 0.8051, 0.8834, 0.8151], ["O", "1a", 0.829, 0.062, 0.4409], ["O", "1a", 0.9358, 0.4496, 0.0447], ["O", "1a", 0.9959, 0.6497, 0.4811], ["Cl", "1a", 0.4663, 0.4813, 0.9254]], "relaxed_in": "r²SCAN", "before_relaxation": {"source": "a measured one from the Crystallography Open Database", "space_group": "P1", "cell": {"a": 6.369, "b": 6.444, "c": 6.573, "alpha": 77.19, "beta": 61.26, "gamma": 61}, "sites": [["Sr", "1a", 0, 0, 0], ["Ca", "1a", 0.6714, 0.5326, 0.4605], ["H", "1a", 0.0489, 0.4985, 0.9104], ["H", "1a", 0.7319, 0.5385, 0.1004], ["B", "1a", 0.1888, 0.4237, 0.4514], ["B", "1a", 0.3242, 0.0132, 0.3416], ["B", "1a", 0.5368, 0.9683, 0.89], ["B", "1a", 0.5685, 0.0931, 0.4938], ["B", "1a", 0.9755, 0.8641, 0.5525], ["O", "1a", 0.1268, 0.2632, 0.4166], ["O", "1a", 0.224, 0.8536, 0.508], ["O", "1a", 0.3561, 0.9796, 0.113], ["O", "1a", 0.4171, 0.3521, 0.4695], ["O", "1a", 0.4331, 0.0256, 0.7323], ["O", "1a", 0.5819, 0.9599, 0.3302], ["O", "1a", 0.8054, 0.8883, 0.8141], ["O", "1a", 0.8285, 0.0632, 0.4405], ["O", "1a", 0.9293, 0.4411, 0.0458], ["O", "1a", 0.9957, 0.6504, 0.4816], ["Cl", "1a", 0.459, 0.4853, 0.9259]]}}, "values": {"formation_energy_eV_per_atom": -2.592, "energy_above_hull_meV_per_atom": 0, "cohesive_energy_eV_per_atom": 6.05, "band_gap_eV": 6.08, "gap_is_direct": false, "least_direct_gap_eV": 6.23, "density_g_per_cm3": 3.02, "volume_Å3_per_atom": 10.42, "magnetic_order": "none", "dimensions_of_bonding": 3, "is_polar": true, "nearest_neighbours_Å": {"H–O": 0.98, "B–O": 1.35, "H–Cl": 2.25, "Ca–O": 2.39, "Sr–O": 2.52}, "neighbours": {"Sr": "7 O (6 at 2.52 to 2.70 and 1 at 3.04 Å) and 2 Cl at 3.25 and 3.39 Å [2 more O at 3.47 to 3.53 Å]", "Ca": "7 O at 2.39 to 2.72 Å and 1 Cl at 2.72 Å [distorted CaO₇Cl hexagonal bipyramid; 1 more O at 3.30 Å]", "H1": "1 O at 0.98 Å, facing 1 Cl at 2.25 Å (O–H···Cl 160°)", "H2": "1 O at 0.98 Å, facing 1 O at 1.85 Å (O–H···O 164°)", "B1 and B3": "3 O at 1.35 to 1.38 Å", "B2, B4 and B5": "4 O at 1.44 to 1.54 Å", "O1, O4 and O10": "2 B at 1.35 to 1.49 Å (116 to 130° apart) and 1 Ca at 2.39 to 2.59 Å", "O2": "2 B at 1.44 and 1.47 Å (120° apart), 1 Ca at 2.48 Å and 1 Sr at 3.04 Å", "O3 and O5": "2 B at 1.36 to 1.47 Å (123 to 137° apart) and 1 Sr at 2.52 to 2.66 Å", "O6 and O8": "2 B at 1.44 to 1.48 Å (116° apart), 1 Ca at 2.54 to 2.72 Å and 1 Sr at 2.62 to 2.63 Å", "O7": "2 B at 1.38 and 1.54 Å (116° apart) and 1 Sr at 2.56 Å", "O9": "2 H at 0.98 Å (104° apart), 1 Ca at 2.45 Å and 1 Sr at 2.70 Å", "Cl": "1 H at 2.25 Å (bonded to another atom), 1 Ca at 2.72 Å and 2 Sr at 3.25 and 3.39 Å"}, "shortest_distances_of_other_pairs_Å": {"Ca–B": 2.99, "Sr–B": 3.03}, "lowest_mixture_of_other_formulas": [{"formula": "Sr2B5O9Cl", "space_group": "Pnn2", "share_of_atoms": 0.376, "formation_energy_eV_per_atom": -2.874, "structure_is_from": "the Materials Project"}, {"formula": "Ca2B5O9Cl·H2O", "space_group": "Cc", "share_of_atoms": 0.365, "formation_energy_eV_per_atom": -2.576, "structure_is_from": "the Materials Project"}, {"formula": "CaB3O4(OH)3", "space_group": "P2_1/c", "share_of_atoms": 0.189, "formation_energy_eV_per_atom": -2.289, "structure_is_from": "the Materials Project"}, {"formula": "SrCl2·2H2O", "space_group": "C2/c", "share_of_atoms": 0.043, "formation_energy_eV_per_atom": -1.671, "structure_is_from": "the Materials Project"}, {"formula": "SrB8O11(OH)4", "space_group": "P2_1", "share_of_atoms": 0.027, "formation_energy_eV_per_atom": -2.376, "structure_is_by_analogy": true}], "energy_above_that_mixture_meV_per_atom": -2}, "measured": ["The calculation began from the structure of COD 1526013 (Kristallografiya 45, 452, 2000).", "Measured: volume 10.34 Å³/atom (diffraction)."], "notes_on_the_results": {"notes": ["DFT reaches this structure both by itself and after a learned potential has taken the relaxation's first steps. No distortion of lower symmetry was looked for, except any that an order of spins or orbitals brings, so the crystal may be unstable against one.", "Through its 7 O and 2 Cl, Sr shares edges with 2 Ca and 3 B, and corners with 2 Sr, 2 Ca and 6 B. Through its 7 O and 1 Cl, Ca shares edges with 2 Sr and 3 B, and corners with 2 Sr and 6 B. Through its 3 to 4 O, each B shares edges with 0 to 1 Sr and 0 to 1 Ca, and corners with 0 to 3 Sr, 0 to 3 Ca and 3 to 4 B (B–O–B 116 to 137°).", "The formation energy is relative to fcc Sr (ferromagnetic in r²SCAN, unlike the real metal; the moments lower that metal by about 8 meV per Sr atom), fcc Ca, H₂ molecules, α-rhombohedral B, O₂ molecules and Cl₂ molecules.", "No moments survive from a start with parallel spins.", "The band gap is indirect, from the zone-boundary point k = (0.5, 0.5, 0) to Γ. The least direct gap lies at Γ. Here k is in the reciprocal axes of the conventional cell."]}, "run_times": {"relaxation_and_ground_state": ["The learned potential PET-MAD, first guess at the structure, which DFT may not use (20 atoms): 23 s on 4 vCPUs (AMD EPYC).", "r²SCAN single point, 3 runs (20 atoms): from 20 s to 68 s (both of those: 4×4×4 k-mesh, spin-polarised) on 4 vCPUs, summing to 2.1 min.", "r²SCAN relaxation, 2 runs (20 atoms): 33 s (4×4×4 k-mesh, 6 steps) and 35 s (3×3×3 k-mesh, 11 steps) on 4 vCPUs (Intel Xeon Platinum 8488C).", "r²SCAN single point with band energies (20 atoms, 4×4×4 k-mesh, bands at 228 k-points): 4 s on one H100 GPU.", "r²SCAN single point with band energies (20 atoms, 4×4×4 k-mesh, bands at 29 k-points): 17 s on 4 vCPUs (AMD EPYC 9R45).", "Together these used 16 vCPU-minutes and 4 s of an H100."]}}